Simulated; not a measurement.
{"formula": "Cs2KHTe", "space_group": "P4/mmm", "property": "band gap", "method": {"name": "HSE06, without phonons or spin–orbit coupling, but for the values that name the coupling", "program": "dft", "known_error": "In our tests on 150 semiconductors to which it gave 1 to 4 eV, HSE06 missed the measured gap by 0.3 eV on average, and was up to about 1 eV too narrow in ionic ones."}, "notes": ["The change that spin–orbit coupling makes to the gap is from HSE06 made self-consistent with it.", "In our tests on 16 gaps under 4 eV, HSE06 with the coupling was 0.2 eV narrower than measured on average, and it can be 1 eV narrower in an ionic crystal."], "structure": {"cell": {"a": 5.789, "c": 5.509}, "sites": [["Cs", "2e", 0, 0.5, 0.5], ["K", "1a", 0, 0, 0], ["H", "1b", 0, 0, 0.5], ["Te", "1c", 0.5, 0.5, 0]], "relaxed_in": "r²SCAN+rVV10", "starting_structure": "a calculated one from the Alexandria database"}, "values": {"band_gap_eV": 2.4, "gap_type": "indirect", "valence_top_at": "Γ", "conduction_bottom_at": "A", "least_direct_gap_eV": 2.61, "least_direct_gap_at": "A", "band_gap_with_spin_orbit_eV": 2.2, "least_direct_gap_with_spin_orbit_eV": 2.5}, "ground_state": {"method": "r²SCAN+rVV10", "program": "dft", "energy_above_hull_meV_per_atom": 45, "band_gap_eV": 1.99, "band_gap_with_spin_orbit_eV": 1.82, "magnetic_order": "none"}, "run_times": {"this_property": ["HSE06 single point with band energies, 2 runs (5 atoms, bands at 1 k-point): 8 s (3×3×3 k-mesh) and 10 s (54 k-points) on 16 vCPUs (Intel Xeon).", "HSE06+SOC single point with band energies (5 atoms, 3×3×3 k-mesh, bands at 1 k-point): 34 s on 16 vCPUs (Intel Xeon).", "Together these used 14 vCPU-minutes."]}}